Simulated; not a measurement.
{"formula": "KFe2S3", "space_group": "Cmcm", "property": "magnetic ground state among collinear orders", "method": {"name": "r²SCAN", "program": "dft", "known_error": "On insulators without a U in our tests, it told rightly whether a magnet has a net moment or is an antiferromagnet in 124 of 135, missed measured ordered moments by 0.4 μB on average, and gave an order to 9 of 22 that really have none. Its competing phases and elements may have used one too. Put on one zero, their energies agreed within 0.13 meV per atom in nine of ten, but about one magnetic run in fifty ended in another state."}, "notes": ["The moments are spins alone, and a site's is that within a sphere whose radius is about 0.4 of its atom's shortest bond."], "caution": "Some of these results are doubtful; see the notes after them.", "values": {"magnetic_order": "antiferromagnetic", "kind_of_order_is_decided_in_this_method": true, "net_moment_μB_per_formula_unit": 0.0, "site_moments_μB": {"Fe": [3.07, -3.07]}, "list_of_orders": [{"order": "the ground state's order (spins opposed in none of the Fe–Fe pairs at 2.67 Å, all at 2.73 Å and half at 5.90 Å)", "energy_meV_per_magnetic_atom": -580}, {"order": "spins opposed in none of the Fe–Fe pairs at 2.67 Å, all at 2.73 Å and all at 5.90 Å", "energy_meV_per_magnetic_atom": -577}, {"order": "spins opposed in none of the Fe–Fe pairs at 2.67 Å, all at 2.73 Å and none at 5.90 Å", "energy_meV_per_magnetic_atom": -576}, {"order": "spins opposed in all of the Fe–Fe pairs at 2.67 Å, all at 2.73 Å and all at 5.90 Å", "energy_meV_per_magnetic_atom": -379}, {"order": "parallel spins", "energy_meV_per_magnetic_atom": 0}]}, "structure": {"cell": {"a": 9.016, "b": 11.21, "c": 5.464}, "sites": [["K", "4c", 0, 0.1709, 0.25], ["Fe", "8e", 0.352, 0, 0], ["S", "4c", 0, 0.6157, 0.25], ["S", "8g", 0.2199, 0.8877, 0.25]], "relaxed_in": "r²SCAN", "starting_structure": "a measured one from the Crystallography Open Database"}, "ground_state": {"method": "r²SCAN", "program": "dft", "energy_above_hull_meV_per_atom": 0}, "notes_on_the_results": {"notes": ["By their coarse meshes of k-points, the list's energies can be several meV off.", "Spins are parallel out to 2.67 Å, and opposed in all of the Fe–Fe pairs at 2.73 Å and in all at 3.82 Å.", "This is the lowest state found from 28 collinear starts. The list's distances and energies, per Fe, are from rougher runs with fewer k-points, on one structure close to the final one. With the two compared states relaxed and with the full k-points, this state lies 525 meV per Fe below parallel spins. The list leaves out further states, from −154 up. In the list, the states at −379 and 0 are metals.", "Parallel spins stay a metal, where this order has a gap. They may have missed a filling of the orbitals that would give them one too, so the difference between the two may not be a coupling of the spins.", "Without a U, the gap in r²SCAN of a compound with moments on an open d shell can be several times too narrow."]}}